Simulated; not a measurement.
{"formula": "CuOsCl6", "space_group": "C2/m", "property": "magnetic ground state among collinear orders", "method": {"name": "r²SCAN+U+rVV10 (U = 3 eV on Cu)", "program": "dft", "known_error": "It can choose the wrong order, or give one to a crystal that really has none, and on three antiferromagnets of divalent Cu in our tests, r²SCAN with a U made the strongest coupling 1.3 to 1.9 times the measured one. Its competing phases and elements may have used any of our builds. Put on one zero, their energies agreed within 0.13 meV per atom in nine of ten, but about one magnetic run in fifty ended in another state."}, "notes": ["The moments are spins alone, and a site's is that within a sphere whose radius is about 0.4 of its atom's shortest bond. That holds only a third to three quarters of a 4d or 5d ion's spin.", "A label such as Cl1 counts that element's sites, in the structure's order.", "The values with spin–orbit coupling rest on a further run, with no atom moved and the spins started along c. All the others leave it out.", "The magnetic orders were compared without spin–orbit coupling, which is strong on Os, and can change which is lowest."], "caution": "Some of these results are doubtful; see the notes after them.", "values": {"magnetic_order": "antiferromagnetic", "kind_of_order_is_decided_in_this_method": true, "net_moment_μB_per_formula_unit": 0.0, "site_moments_μB": {"Cu": [0.59, -0.59], "Os": [1.07, -1.07], "Cl1": [0.14, -0.14], "Cl2": [0.09, -0.09]}, "with_spin_orbit": {"sizes_of_spin_moments_μB": {"Cu": 0.59, "Os": 1.02}}, "without_it_on_the_same_k_points": {"sizes_of_spin_moments_μB": {"Cu": 0.59, "Os": 1.08}}, "list_of_orders": [{"order": "the ground state's order (spins opposed in none of the Cu–Os pairs at 3.43 Å, all at 5.19 Å and half of the Cu–Cu pairs at 6.01 Å)", "energy_meV_per_magnetic_atom": -14.0}, {"order": "spins opposed in half of the Cu–Os pairs at 3.43 Å, half at 5.19 Å and none of the Cu–Cu pairs at 6.01 Å", "energy_meV_per_magnetic_atom": -11.3}, {"order": "spins opposed in half of the Cu–Os pairs at 3.43 Å, half at 5.19 Å and half of the Cu–Cu pairs at 6.01 Å", "energy_meV_per_magnetic_atom": -10.8}, {"order": "Cu opposed to Os (spins opposed in all of the Cu–Os pairs at 3.43 Å, all at 5.19 Å and none of the Cu–Cu pairs at 6.01 Å)", "energy_meV_per_magnetic_atom": -2.3}, {"order": "parallel spins", "energy_meV_per_magnetic_atom": 0}]}, "structure": {"cell": {"a": 6.203, "b": 10.283, "c": 6.85, "beta": 123.38}, "sites": [["Cu", "2a", 0, 0, 0], ["Os", "2c", 0, 0, 0.5], ["Cl", "4i", 0.4384, 0, 0.7202], ["Cl", "8j", -0.0023, 0.1526, 0.7571]], "relaxed_in": "r²SCAN+U+rVV10 (U = 3 eV on Cu)", "starting_structure": "a calculated one from the Alexandria database"}, "ground_state": {"method": "r²SCAN+U+rVV10", "program": "dft", "energy_above_hull_meV_per_atom": 14}, "notes_on_the_results": {"notes": ["By their coarse meshes of k-points, the list's energies can be several meV off.", "Spins are parallel out to 3.42 Å, and opposed in all of the Cu–Os pairs at 5.18 Å and in half of the Cu–Cu pairs at 6.00 Å. The spins form alternating (110) layers, 4.6 Å apart. The pairs that Cl bridges at over 140° are Cu–Cl–Os at 5.18 Å (180°), all opposed.", "This is the lowest state found from 15 collinear starts. The list's distances and energies, per Cu or Os atom, are from rougher runs with fewer k-points, on the structure relaxed from parallel spins. With the two compared states relaxed and with the full k-points, this state lies 14.0 meV per Cu or Os atom below parallel spins. The list leaves out further states, from −10.5 up.", "The electrons with a U may settle in several states, and this is the lowest that a search found in this cell.", "The crystal has moments on Os, which has no U, and in our tests on such compounds so narrow a gap in r²SCAN+U+rVV10 was typically a seventh of HSE06's."]}}